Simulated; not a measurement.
{"formula": "HfTi3Zn2", "space_group": "P4/mmm", "property": "orbital make-up of the electronic states", "method": {"name": "r²SCAN, with Löwdin's projections of the states", "program": "our DFT code", "known_error": "In our tests on 61 crystals, our DFT code and VASP agreed within 0.05 eV on a centre and 1 point on a share nine times in ten, but another choice of orbitals often changes a share by 10 to 60% of itself, and typically moves a centre by 0.1 eV, or by 0.3 for an early metal's d and 0.7 for a metal's p."}, "notes": ["Our DFT code projects the states on free atoms' orbitals, made orthogonal by Löwdin's method, and our own script averages over energy, so counts and shares are approximate.", "A shell's centre is the mean energy of the middle 80% of its filled states, over all its element's atoms, and its marks are the means around their 10% and 90% points. Its count includes its share of the bonds, so a formally empty shell has one too.", "In our tests against measurement (in arXiv:1505.05245 and arXiv:2007.11150), r²SCAN put the d states of Zn and Cd 1.6 to 3.2 eV too high.", "Energies are from the Fermi level, and states are counted down to −17 eV. A shell may have gaps between its marks, so its centre is a mean and needn't be a level. Weight in a distant band can pull a mark far out, and the centre too.", "Densities of states are of both spins, and are converged to about 5%, except beside narrow peaks and in dips. Those at the Fermi level are averaged over about 0.1 eV, so beside a steep edge they take in its tail.", "The rest of the states lies in shells that aren't named, such as most elements' outer s, or in no orbital, as between the atoms. Most metals' empty p shells aren't projected on, so their neighbours' counts and shares take in part of that weight.", "These states are calculated without spin–orbit coupling, which would split Hf 5d.", "The remaining notes are on the crystal's structure and ground state.", "r²SCAN can give a metal moments that are too large, or that the real one lacks, and can choose the wrong order."], "caution": "The crystal's structure or ground state is in some doubt; see the notes after the results.", "structure": {"cell": {"a": 3.002, "c": 11.269}, "sites": [["Hf", "1a", 0, 0, 0], ["Ti", "1d", 0.5, 0.5, 0.5], ["Ti", "2h", 0.5, 0.5, 0.1881], ["Zn", "2g", 0, 0, 0.3444]], "relaxed_in": "r²SCAN", "starting_structure": "a calculated one from the Alexandria database"}, "values": {"filled_shells": {"Hf 5d": {"electrons_per_atom": 3.2, "centre_eV": -1.6, "lower_mark_eV": -3.1, "upper_mark_eV": -0.5}, "Ti 3d": {"electrons_per_atom": 3.0, "centre_eV": -1.34, "lower_mark_eV": -3.7, "upper_mark_eV": -0.3}, "Zn 3d": {"electrons_per_atom": 9.9, "centre_eV": -7.29, "lower_mark_eV": -7.5, "upper_mark_eV": -7.0}}, "states_at_the_fermi_level_per_eV_per_atom": 0.82, "mean_states_per_eV_per_atom_in_ranges_from_the_fermi_level": {"−1.5 to 0 eV": 0.98, "−0.3 to 0 eV": 0.71, "0 to 0.3 eV": 0.86, "0 to 1.5 eV": 1.16}, "shares_at_the_fermi_level_percent": {"Ti 3d": 76, "Hf 5d": 8, "Zn 3d": 1, "the rest": 15}, "states_at_the_fermi_level_per_eV_per_atom_of_its_element": {"Hf 5d": 0.4, "Ti 3d": 1.26, "Zn 3d": 0.013}}, "ground_state": {"method": "r²SCAN", "program": "our DFT code", "energy_above_hull_meV_per_atom": 53, "magnetic_order": "ferromagnetic", "kind_of_order_is_decided_in_this_method": false}, "notes_on_the_results": {"notes": ["Within 1.5 eV of the Fermi level the density of states, per eV and atom and averaged over about 0.1 eV, is highest (2.04) at +1.30 eV. Within 1.5 eV of the Fermi level it is lowest (0.71) at −0.15 eV.", "The remaining notes are on the crystal's structure and ground state.", "Another structure of this formula, one from OQMD in space group P4mm, lies 41 meV per atom below the crystal.", "The magnetic order is undecided, since the lowest states are too close to rank with confidence."]}, "run_times": {"this_property": ["Our DFT code, r²SCAN single point with density of states (6 atoms, 576 k-points, 2,904-point k-mesh for the density of states, spin-polarised): 2.1 min on 16 vCPUs (Intel Xeon)."]}}